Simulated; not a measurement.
{"material": "Cu₃Au(111) on Al₂O₃(01−12) (corundum structure)", "family": "metal films on oxides and halides", "design": {"metal": "Cu3Au(111)", "substrate": "Al2O3(01-12)"}, "interface": "Cu₃Au(111) on Al₂O₃(01−12) (corundum structure)", "metal_structure": "L1₂", "model": "A clean film on a clean face, at 0 K. It is strained to a common cell with at least six of its atoms to a layer, and never to a smaller one or a multiple of that, even where the two lattices match, so it usually meets the face at many different sites. The work of adhesion is the work to part them, or twice the metal's surface energy if that is less. The contact angle follows from it by the Young–Dupré equation.", "method": "r²SCAN+rVV10 with PAW at 450 eV, in the DFT code. The learned potential PET-MAD searched for the face's reconstruction and the film's placing, and DFT relaxed the lowest that it found, with the ceramic's lower half held and the film's outer layers rigid. There is no dipole correction. Each material's crystal and surface energy, and an insulator's band edges, were calculated once beforehand, and aren't among this design's timed runs.", "check_against_measurements": {"summary": "The work of adhesion was compared with published wetting, mostly read at second hand (Harding 1970, Ogino 1973, Li 1992, Gladkikh 2015, and others). Nearly all is of liquid drops, whose works were divided by 0.78, the median ratio of the liquids' measured tensions to the calculated surface energies. On 46 pairs, changes were 0.73 J/m² off, against 0.84 for predicting none, but changes of substrate alone were no better than predicting none, and Fe, Co and Ni on silica came out about 1 J/m² too low. So the least change is supported only for a change of metal. A single contact angle, fitted to all pairs, does better, at 0.60. Pairs that reacted in the laboratory were left out, though some are allowed here, such as Ti on MgO. The angle was not scored, and the height and the barrier are unchecked. Three pairs that were found later, on Y₂O₃ and BaTiO₃, were missed by 0.4 to 0.6 J/m², and leave those figures nearly as they are. Only 16 of the listed crystals were compared, so the rest are unchecked, as are films of Sb, Bi and compounds.", "properties": {"work of adhesion": {"bar": "missed, with an error in a change of 0.73 J/m² where at most 0.45 was allowed, and 73% of signs right where 80% were needed", "least_change_taken_as_resolved": "0.8 J/m²"}}, "failed": {"a work of adhesion's change between two substrates": "an error in a change of 0.68 J/m², against a bar of 0.45 and 0.60 for predicting no change"}}, "warnings": ["The film is perfectly ordered, and none of its elements is let gather at a face. Its contact angle is only formal."], "work_of_adhesion_J_per_m2": 1.25, "work_to_part_J_per_m2": 1.25, "work_to_part_before_sides_relax_J_per_m2": 1.49, "work_to_part_by_PET_MAD_J_per_m2": 0.84, "given_back_as_sides_relax_J_per_m2": {"film": 0.04, "ceramic": 0.2}, "contact_angle_degrees": 103, "metal_surface_energy_J_per_m2": 1.63, "ceramic_surface_energy_mean_of_both_faces_J_per_m2": 2.17, "first_layer_above_highest_ceramic_atom_angstrom": 2.11, "first_layer_to_nearest_ceramic_atom": {"Au–O": {"least_angstrom": 3.13, "mean_angstrom": 3.15, "film_atoms": 2, "film_atoms_near_the_least": 2, "near_means_within_angstrom": 0.35}, "Au–Al": {"least_angstrom": 2.72, "mean_angstrom": 2.74, "film_atoms": 2, "film_atoms_near_the_least": 2, "near_means_within_angstrom": 0.35}, "Cu–O": {"least_angstrom": 2.09, "mean_angstrom": 2.47, "film_atoms": 6, "film_atoms_near_the_least": 4, "near_means_within_angstrom": 0.35}, "Cu–Al": {"least_angstrom": 2.79, "mean_angstrom": 2.84, "film_atoms": 6, "film_atoms_near_the_least": 6, "near_means_within_angstrom": 0.35}}, "in_the_top_angstrom_of_a_cell_of_the_bare_face": "4 O and 2 Al", "area_angstrom2": 48.7, "film_principal_strains": [0.0442, -0.0256], "angle_as_laid_between_film_shortest_in_plane_bond_and_face_shortest_repeat_degrees": 28.3, "k_mesh": [5, 3, 1], "electron_barrier_with_HSE06_edges_eV": 4.14, "ceramic_HSE06_gap_on_its_mesh_eV": 8.16, "barrier_range_over_the_middle_atoms_eV": 0.16, "barrier_definition": "The bulk's HSE06 conduction edge, lined up on the electrostatic potential at the slab's middle atoms, less the slab's r²SCAN+rVV10 Fermi level. The range is the span of those atoms' line-ups. That span is between single sites of a thin, relaxed slab, and isn't the mean's error. In 173 test designs the innermost atoms alone moved the mean by at most about 0.25 eV.", "bulk_HSE06_and_r2SCAN_edges_seconds_on_16_CPUs": 27, "crystals": ["Cu₃Au is indexed in Pm-3m, with a = 3.716 Å, as DFT relaxed it. It started from the Crystallography Open Database's entry 9013496, which PET-MAD relaxed first."], "structure_relaxed_by_PET_MAD": {"cell_angstrom": [[0.0, 5.12, 0.0], [-9.504, 0.0, 0.0], [0.0, 0.0, 28.567]], "elements": ["O", "O", "O", "O", "Al", "Al", "Al", "Al", "O", "O", "O", "O", "Al", "Al", "Al", "Al", "O", "O", "O", "O", "O", "O", "O", "O", "Al", "Al", "Al", "Al", "O", "O", "O", "O", "Al", "Al", "Al", "Al", "O", "O", "O", "O", "O", "O", "O", "O", "Al", "Al", "Al", "Al", "O", "O", "O", "O", "Al", "Al", "Al", "Al", "O", "O", "O", "O", "Cu", "Cu", "Cu", "Cu", "Cu", "Cu", "Au", "Au", "Cu", "Cu", "Cu", "Cu", "Cu", "Cu", "Au", "Au", "Cu", "Cu", "Cu", "Cu", "Cu", "Cu", "Au", "Au", "Cu", "Cu", "Cu", "Cu", "Cu", "Cu", "Au", "Au"], "positions_angstrom": [[-3.142, 4.013, 5.5], [-7.894, 4.013, 5.5], [-3.987, 1.453, 5.5], [-8.739, 1.453, 5.5], [-2.511, 0.559, 5.905], [-7.263, 0.559, 5.905], [-4.618, 3.12, 5.905], [-9.37, 3.12, 5.905], [-0.93, 4.595, 6.42], [-5.682, 4.595, 6.42], [-1.447, 2.035, 6.42], [-6.199, 2.035, 6.42], [-2.361, 3.477, 7.186], [-7.113, 3.477, 7.186], [-4.768, 0.916, 7.186], [-0.016, 0.916, 7.186], [-3.11, 0.176, 7.635], [-7.862, 0.176, 7.635], [-4.019, 2.736, 7.635], [-8.772, 2.736, 7.635], [-0.738, 1.002, 8.912], [-5.49, 1.002, 8.912], [-1.639, 3.562, 8.912], [-6.391, 3.562, 8.912], [-4.75, 2.791, 9.304], [-9.502, 2.791, 9.304], [-2.378, 0.23, 9.304], [-7.13, 0.23, 9.304], [-3.296, 1.672, 9.998], [-8.048, 1.672, 9.998], [-3.832, 4.233, 9.998], [-8.584, 4.233, 9.998], [-4.754, 0.554, 10.696], [-9.503, 0.556, 10.697], [-2.376, 3.114, 10.693], [-7.129, 3.116, 10.697], [-0.73, 2.349, 11.08], [-5.484, 2.346, 11.08], [-1.645, 4.907, 11.078], [-6.398, 4.909, 11.08], [-3.099, 3.181, 12.387], [-7.842, 3.182, 12.394], [-4.034, 0.621, 12.392], [-8.789, 0.622, 12.393], [-2.39, 4.991, 12.781], [-7.146, 4.991, 12.79], [-4.747, 2.427, 12.787], [0.02, 2.429, 12.787], [-0.938, 3.856, 13.552], [-5.685, 3.863, 13.543], [-1.444, 1.301, 13.537], [-6.19, 1.297, 13.561], [-2.416, 2.778, 14.151], [-7.161, 2.786, 14.193], [-4.713, 0.215, 14.18], [-9.478, 0.225, 14.191], [-3.173, 4.448, 14.509], [-7.932, 4.467, 14.507], [-3.944, 1.893, 14.507], [-8.706, 1.904, 14.504], [-3.652, 6.961, 16.595], [-8.34, 4.427, 16.597], [-5.886, 5.65, 16.716], [-10.694, 3.118, 16.718], [-3.626, 4.442, 16.604], [-8.427, 7.022, 16.605], [-6.014, 3.092, 16.656], [-10.718, 5.674, 16.637], [-5.135, 4.405, 18.78], [-9.91, 6.959, 18.801], [-7.562, 3.138, 18.765], [-2.794, 5.694, 18.767], [-5.144, 6.969, 18.801], [-9.884, 4.404, 18.774], [-7.533, 5.704, 18.767], [-2.79, 3.127, 18.765], [-6.684, 6.971, 20.922], [-11.436, 4.41, 20.922], [-4.308, 3.13, 20.922], [-9.06, 5.691, 20.922], [-6.684, 4.411, 20.922], [-11.436, 6.971, 20.922], [-4.308, 5.691, 20.922], [-9.06, 3.13, 20.922], [-3.516, 6.971, 23.067], [-8.268, 4.41, 23.067], [-5.892, 5.691, 23.067], [-10.644, 3.13, 23.067], [-3.516, 4.41, 23.067], [-8.268, 6.971, 23.067], [-5.892, 3.13, 23.067], [-10.644, 5.691, 23.067]]}, "structure_relaxed_by_DFT": {"cell_angstrom": [[0.0, 5.12, 0.0], [-9.504, 0.0, 0.0], [0.0, 0.0, 28.567]], "elements": ["O", "O", "O", "O", "Al", "Al", "Al", "Al", "O", "O", "O", "O", "Al", "Al", "Al", "Al", "O", "O", "O", "O", "O", "O", "O", "O", "Al", "Al", "Al", "Al", "O", "O", "O", "O", "Al", "Al", "Al", "Al", "O", "O", "O", "O", "O", "O", "O", "O", "Al", "Al", "Al", "Al", "O", "O", "O", "O", "Al", "Al", "Al", "Al", "O", "O", "O", "O", "Cu", "Cu", "Cu", "Cu", "Cu", "Cu", "Au", "Au", "Cu", "Cu", "Cu", "Cu", "Cu", "Cu", "Au", "Au", "Cu", "Cu", "Cu", "Cu", "Cu", "Cu", "Au", "Au", "Cu", "Cu", "Cu", "Cu", "Cu", "Cu", "Au", "Au"], "positions_angstrom": [[-3.142, 4.013, 5.5], [-7.894, 4.013, 5.5], [-3.987, 1.453, 5.5], [-8.739, 1.453, 5.5], [-2.511, 0.559, 5.905], [-7.263, 0.559, 5.905], [-4.618, 3.12, 5.905], [-9.37, 3.12, 5.905], [-0.93, 4.595, 6.42], [-5.682, 4.595, 6.42], [-1.447, 2.035, 6.42], [-6.199, 2.035, 6.42], [-2.361, 3.477, 7.186], [-7.113, 3.477, 7.186], [-4.768, 0.916, 7.186], [-0.016, 0.916, 7.186], [-3.11, 0.176, 7.635], [-7.862, 0.176, 7.635], [-4.019, 2.736, 7.635], [-8.772, 2.736, 7.635], [-0.738, 1.002, 8.912], [-5.49, 1.002, 8.912], [-1.639, 3.562, 8.912], [-6.391, 3.562, 8.912], [-4.75, 2.791, 9.304], [-9.502, 2.791, 9.304], [-2.378, 0.23, 9.304], [-7.13, 0.23, 9.304], [-3.296, 1.672, 9.998], [-8.048, 1.672, 9.998], [-3.832, 4.233, 9.998], [-8.584, 4.233, 9.998], [-4.754, 0.552, 10.691], [-9.503, 0.554, 10.693], [-2.374, 3.112, 10.687], [-7.129, 3.115, 10.694], [-0.731, 2.346, 11.073], [-5.486, 2.342, 11.073], [-1.643, 4.903, 11.072], [-6.397, 4.906, 11.074], [-3.101, 3.177, 12.372], [-7.844, 3.183, 12.383], [-4.03, 0.617, 12.378], [-8.785, 0.623, 12.382], [-2.386, 4.983, 12.775], [-7.144, 4.987, 12.785], [-4.748, 2.42, 12.779], [0.022, 2.425, 12.78], [-0.937, 3.85, 13.538], [-5.684, 3.858, 13.522], [-1.443, 1.296, 13.519], [-6.189, 1.293, 13.547], [-2.421, 2.772, 14.122], [-7.161, 2.789, 14.175], [-4.706, 0.21, 14.151], [-9.473, 0.227, 14.171], [-3.171, 4.443, 14.491], [-7.928, 4.477, 14.494], [-3.942, 1.89, 14.49], [-8.706, 1.914, 14.492], [-3.658, 6.965, 16.555], [-8.348, 4.427, 16.557], [-5.875, 5.661, 16.701], [-10.688, 3.134, 16.699], [-3.622, 4.437, 16.561], [-8.443, 7.03, 16.567], [-6.022, 3.102, 16.622], [-10.727, 5.687, 16.6], [-5.137, 4.402, 18.734], [-9.913, 6.962, 18.753], [-7.58, 3.143, 18.706], [-2.814, 5.692, 18.701], [-5.149, 6.978, 18.757], [-9.887, 4.412, 18.721], [-7.535, 5.709, 18.703], [-2.796, 3.126, 18.707], [-6.686, 6.972, 20.843], [-11.438, 4.411, 20.843], [-4.31, 3.131, 20.843], [-9.062, 5.691, 20.843], [-6.686, 4.411, 20.843], [-11.438, 6.972, 20.843], [-4.31, 5.691, 20.843], [-9.062, 3.131, 20.843], [-3.518, 6.972, 22.988], [-8.27, 4.411, 22.988], [-5.894, 5.691, 22.988], [-10.646, 3.131, 22.988], [-3.518, 4.411, 22.988], [-8.27, 6.972, 22.988], [-5.894, 3.131, 22.988], [-10.646, 5.691, 22.988]]}, "run_times": ["search of a film's placings with PET-MAD (92 atoms): 48 s on 16 vCPUs (AMD EPYC).", "r²SCAN+rVV10 relaxation of a slab, 5 runs (32 to 92 atoms): 30 to 161 s each on 16 vCPUs (AMD EPYC, Intel Xeon).", "r²SCAN+rVV10 levels of a slab (92 atoms): 54 s on 16 vCPUs (AMD EPYC)."]}